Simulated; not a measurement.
{"formula": "FeTaO4", "space_group": "Cmmm", "property": "band gap", "method": {"name": "HSE06, without phonons or spin–orbit coupling, but for the values that name the coupling", "program": "dft", "known_error": "In our tests on 44 magnetic insulators of 3d metals, HSE06 missed the measured gap, mostly an edge of absorption, by 0.7 eV on average, and was usually too wide."}, "notes": ["Whether the gap is direct is judged in the zone of the magnetic cell, which is twice as large as the crystal's primitive cell and folds its bands.", "Excitations within a partly filled d shell can absorb light far below this gap.", "That is with the moments along c, and is only an estimate, since a magnet's band edges may be other states in the two methods.", "The remaining notes are on the crystal's structure and ground state.", "r²SCAN+U can choose the wrong magnetic order, or give one to a crystal that really has none."], "structure": {"cell": {"a": 6.538, "b": 6.711, "c": 3.057}, "sites": [["Fe", "2a", 0, 0, 0], ["Ta", "2c", 0.5, 0, 0.5], ["O", "4h", 0.1996, 0, 0.5], ["O", "4i", 0, 0.3081, 0]], "relaxed_in": "r²SCAN+U (U = 2.5 eV on Fe)", "starting_structure": "a calculated one from the Alexandria database"}, "values": {"band_gap_eV": 3.3, "gap_type": "indirect", "least_direct_gap_eV": 3.36, "band_gap_with_spin_orbit_eV": 3.3, "sizes_of_the_largest_moments_within_atomic_spheres_μB": {"Fe": 4.08, "O": 0.18}}, "measured": ["Measured on FeTaO4 (P42/mnm): ordered moment 2.96 μB (for Fe, 77 K)."], "ground_state": {"method": "r²SCAN+U", "program": "dft", "energy_above_hull_meV_per_atom": 33, "band_gap_eV": 2.32, "band_gap_with_spin_orbit_eV": 2.31, "magnetic_order": "antiferromagnetic"}, "notes_on_the_results": {"notes": ["Spin–orbit coupling doesn't change the gap in r²SCAN+U on this structure, and so is taken not to change HSE06's.", "The remaining notes are on the crystal's structure and ground state.", "The crystal lies 33 meV per atom above another structure of this formula, one from the Materials Project in space group P2/c."]}, "run_times": {"this_property": ["HSE06 single point with band energies (12 atoms, 70 k-points, bands at 11 k-points, spin-polarised): 25 s on 16 vCPUs (AMD EPYC)."]}}